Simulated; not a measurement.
{"formula": "CaLaCrMoO6", "space_group": "Pc", "property": "Bader charges", "method": {"name": "r²SCAN+U (U = 1 eV on Cr and 2.7 eV on Mo), with Bader's analysis of the density", "program": "our DFT code", "known_error": "In our tests on over 100 crystals, our DFT code's and VASP's mean charges of an element differed by 0.01 e in the median, and by about 0.3 e at most, in perchlorates, where our DFT code's match a calculation with all the electrons."}, "notes": ["A Bader charge is not an oxidation state: in a salt it's usually smaller, and in an alloy it also counts how the atoms share the space.", "Our own script averages the atoms' charges, and gives any maximum of the density on a bond between two like atoms of a non-metal or metalloid to those atoms.", "The remaining notes are on the crystal's structure and ground state.", "The gap in r²SCAN+U may be too narrow, but a U on Mo or W can also open a gap in a crystal that is really a metal.", "r²SCAN+U can choose the wrong magnetic order, or give one to a crystal that really has none."], "values": {"mean_charges_e": {"Ca": 1.61, "La": 2.14, "Cr": 1.88, "Mo": 2.31, "O": -1.32}, "mean_basin_volumes_Å3": {"Ca": 11.6, "La": 17.2, "Cr": 7.5, "Mo": 10.2, "O": 12.2}}, "structure": {"cell": {"a": 5.518, "b": 5.595, "c": 9.573, "beta": 125.93}, "sites": [["Ca", "2a", 0, 0.2031, 0], ["La", "2a", 0.4812, 0.286, 0.5042], ["Cr", "2a", 0.7375, 0.2502, 0.2511], ["Mo", "2a", 0.2393, 0.2497, 0.7524], ["O", "2a", 0.0643, 0.0364, 0.2905], ["O", "2a", 0.402, 0.4585, 0.2086], ["O", "2a", 0.4889, 0.0307, 0.7067], ["O", "2a", 0.5761, 0.2661, 1.0029], ["O", "2a", 0.9111, 0.2274, 0.4996], ["O", "2a", 0.9853, 0.4639, 0.7997]], "relaxed_in": "r²SCAN+U (U = 1 eV on Cr and 2.7 eV on Mo)", "starting_structure": "a calculated one from the Materials Project"}, "ground_state": {"method": "r²SCAN+U", "program": "our DFT code", "energy_above_hull_meV_per_atom": 19, "magnetic_order": "ferrimagnetic"}, "run_times": {"this_property": ["Our DFT code, r²SCAN+U single point with Bader charges (20 atoms, 160 k-points, spin-polarised): 67 s on 16 vCPUs (AMD EPYC)."]}}